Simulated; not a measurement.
{"formula": "Ni2TeSe", "space_group": "Cm", "property": "plasma frequency and Fermi velocity", "method": {"name": "r²SCAN", "program": "The DFT code and BoltzTraP2 26.3.1", "known_error": "In our tests on 28 metals, its plasma frequencies missed the measured ones by 13% in the median and were mostly too high, most of all in the magnets Fe and FeSn, at 1.7 and 2.6 times the measured."}, "notes": ["BoltzTraP2 interpolated the bands from 384 irreducible k-points. The sums over the Fermi surface are at 300 K, without spin–orbit coupling. The plasma frequency is Drude's, unscreened. All electrons are taken to have one mean free path λ, which isn't calculated. Correlations that make electrons heavier are left out."], "structure": {"cell": {"a": 12.769, "b": 4.002, "c": 6.601, "beta": 106.96}, "sites": [["Ni", "2a", 0, 0, 0], ["Ni", "2a", 0.206, 0, 0.0172], ["Ni", "2a", 0.4639, 0, 0.7662], ["Ni", "2a", 0.714, 0, 0.4716], ["Te", "2a", 0.4064, 0, 0.1003], ["Te", "2a", 0.6597, 0, 0.7965], ["Se", "2a", 0.1481, 0, 0.311], ["Se", "2a", 0.8978, 0, 0.6167]], "relaxed_in": "r²SCAN", "starting_structure": "a calculated one from the Alexandria database"}, "values": {"plasma_frequency_eV": 3.19, "rms_fermi_velocity_1e5_m_per_s": 3.63, "resistivity_times_mean_free_path_1e-16_ohm_m2": 18.1, "lowest_plasma_frequency_eV": 1.82, "highest_plasma_frequency_eV": 4.7, "resistivity_times_mean_free_path_along_best_axis_1e-16_ohm_m2": 8.72, "resistivity_times_mean_free_path_along_worst_axis_1e-16_ohm_m2": 49.3}, "ground_state": {"method": "r²SCAN", "program": "dft", "energy_above_hull_meV_per_atom": 74, "magnetic_order": "none"}, "notes_on_the_results": {"notes": ["The plasma frequency is 4.70 eV along b, 2.27 at 19° from [101] and 1.82 at 17° from [10−1], with a root mean square of 3.19. On their own k-mesh, these sums have 0.60 states per eV and atom at the Fermi level.", "The resistivity times λ is 8.72 × 10⁻¹⁶ Ω m² along b, 32.5 at 26° from [101] and 49.3 at 10° from [10−1], with a harmonic mean of 18.1."]}, "run_times": {"this_property": ["r²SCAN single point with band energies, 3 runs (8 atoms, 288 k-points): from 17 s (bands at 144 k-points) to 28 s (bands at 320 k-points) on 16 vCPUs (AMD EPYC), summing to 71 s.", "BoltzTraP2, band interpolation and Boltzmann transport, 2 runs (8 atoms, 6 bands): 4 s (144 irreducible k-points) and 4 s (384 irreducible k-points) on 4 vCPUs (AMD EPYC).", "Together these used 19 vCPU-minutes."]}}